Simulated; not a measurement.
{"formula": "FePO4", "space_group": "P3_121", "property": "refractive index and optical absorption", "method": {"name": "r²SCAN+U by independent particles, moved to HSE06's gap, without excitons, local fields, phonons or spin–orbit coupling", "program": "dft", "known_error": "We have no test on magnets, and in our tests on 54 other crystals with direct gaps over 1.2 eV, it missed the refractive index measured below the gap by 3% on average."}, "notes": ["In a magnet one shift for all transitions is crude, and those within an ion's own shell, which colour many such crystals, are missing.", "The onsets share the error of HSE06's gap. In our tests on 44 magnetic insulators of 3d metals, HSE06 missed the measured gap, mostly an edge of absorption, by 0.7 eV on average, and was usually too wide.", "The remaining notes are on the crystal's structure and ground state.", "A real form can lie above another if it is made at high pressure or temperature. DFT can also misrank two forms, as r²SCAN puts rutile above anatase, and hcp Co above bcc.", "In our tests on oxides, the gap in r²SCAN with a U missed measured ones by 0.5 eV on average, and was about as often too wide as too narrow.", "r²SCAN+U can choose the wrong magnetic order, or give one to a crystal that really has none."], "caution": "The crystal's structure or ground state is in some doubt; see the notes after the results.", "structure": {"cell": {"a": 5.044, "c": 11.308}, "sites": [["Fe", "3a", 0.4571, 0, "1/3"], ["P", "3b", 0.455, 0, "5/6"], ["O", "6c", 0.0969, 0.6799, 0.2708], ["O", "6c", 0.1444, 0.7348, 0.7931]], "relaxed_in": "r²SCAN+U (U = 2.5 eV on Fe)", "starting_structure": "a measured one from the Crystallography Open Database"}, "values": {"refractive_index_at_long_wavelengths": 1.71, "electronic_permittivity": 2.91, "refractive_index_at_589_nm": 1.75, "refractive_index_at_589_nm_by_polarisation": {"across c": 1.74, "along c": 1.77}, "birefringence_at_long_wavelengths": 0.03, "birefringence_at_589_nm": 0.036, "abbe_number": 23, "onset_of_direct_absorption_at_1_per_μm_eV": 4.25, "onset_above_band_gap_eV": 0.05, "onset_of_direct_absorption_at_10_per_μm_eV": 4.47, "direct_absorption_at_589_nm_per_μm": 0, "efficiency_of_an_ideal_solar_cell_0.5_μm_thick_by_direct_absorption_percent": 0.0}, "measured": ["Measured on FePO4 (heterosite, Pnma): refractive index 1.86 (at 589 nm, least principal value, natural mineral, may contain Mn).", "Measured on FePO4 (heterosite, Pnma): refractive index 1.91 (at 589 nm, greatest principal value, natural mineral, may contain Mn).", "Measured on FePO4 (phase not stated): refractive index 1.75 (at 589 nm, middle principal value).", "Measured on FePO4 (phase not stated): refractive index 1.77 (at 589 nm, greatest principal value).", "Measured on FePO4 (heterosite, Pnma): refractive index 1.89 (at 589 nm, middle principal value, natural mineral, may contain Mn)."], "ground_state": {"method": "r²SCAN+U", "program": "dft", "energy_above_hull_meV_per_atom": 16, "magnetic_order": "antiferromagnetic"}, "notes_on_the_results": {"notes": ["Every transition is moved up by 1.19 eV, which makes the least direct gap 4.19 eV, as in HSE06. That is also its band gap.", "The transition across r²SCAN+U's least direct gap is forbidden or nearly so: its Kane energy 2|p|²/m is under 0.01 eV. No transition at that point up to 3.0 eV higher has a mean Kane energy of 1 eV.", "The polarisations' onsets lie close together: their spread, from where one reaches 1 per μm to where all do, is 0.02 eV.", "Up to 11 eV, the mean ε₂, smoothed, has peaks of 3.1 at 5.2 eV, 1.5 at 6.5 eV and 1.7 at 10.4 eV.", "The remaining notes are on the crystal's structure and ground state.", "The crystal lies 16 meV per atom above another structure of this formula, one from the Materials Project in space group P-1."]}, "run_times": {"this_property": ["HSE06 single point with band energies (36 atoms, 16 k-points, bands at 4 k-points, spin-polarised): 2.1 min on 16 vCPUs (AMD EPYC).", "r²SCAN+U single point with independent-particle optics, 2 runs (36 atoms, 128 k-points, spin-polarised): 63 s (1 k-point for the optics, 86 empty bands) and 35 min (137 empty bands) on 16 vCPUs (AMD EPYC).", "Together these used 10 vCPU-hours."]}}